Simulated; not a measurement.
{"formula": "Mg6FeVO8", "space_group": "Cmmm", "property": "effective masses", "method": {"name": "r²SCAN+U without spin–orbit coupling or phonons, as the bare bands' conductivity masses, averaged over each edge's carriers at 300 K", "program": "The DFT code and BoltzTraP2 26.3.1"}, "notes": ["A carrier's mass is the harmonic mean over directions.", "The distance to the next band is the least at one k-point, among the states within 0.1 eV of the edge.", "The moments are held in their order, which a real crystal may have lost at 300 K. Another order, even of nearly the same energy, can halve or double a heavy mass.", "Values are capped at 50 mₑ. A heavier mass is only rough, and the interpolation's noise can make it far too light.", "The calculated cell is nearly 16 copies of a smaller one. That folds the bands, so the next band can be the same one, brought from another wavevector.", "These masses can depend strongly on the U, and with the same U two codes differed by a quarter in one of our tests. Real carriers in such a crystal may hop as small polarons, which are left out.", "The remaining notes are on the crystal's structure and ground state.", "In our tests on oxides, the gap in r²SCAN with a U missed measured ones by 0.5 eV on average, and was about as often too wide as too narrow.", "r²SCAN+U can choose the wrong magnetic order, or give one to a crystal that really has none.", "With a U, an order of the d orbitals can distort a crystal far more than it really does."], "caution": "Some of these results are doubtful; see the notes after them.", "values": {"electron_mass_mₑ": 7.0, "electron_masses_by_direction_mₑ": {"along a": 3.2, "along c": 15, "along b": 19}, "electron_density_of_states_mass_mₑ": 4.3, "effective_density_of_conduction_states_at_300_K_per_cm3": 2.2e+20, "distance_to_the_next_conduction_band_of_its_spin_eV": 0.03, "hole_mass_mₑ": 4.0, "hole_masses_by_direction_mₑ": {"along b": 2.7, "along a": 2.7, "along c": "over 50"}, "hole_density_of_states_mass_mₑ": 5.5, "effective_density_of_valence_states_at_300_K_per_cm3": 3.3e+20, "distance_to_the_next_valence_band_of_its_spin_eV": 0.06}, "structure": {"cell": {"a": 5.977, "b": 6.002, "c": 8.529}, "sites": [["Mg", "2a", 0, 0, 0], ["Mg", "2d", 0, 0, 0.5], ["Mg", "8m", 0.25, 0.25, 0.2504], ["Fe", "2b", 0.5, 0, 0], ["V", "2c", 0.5, 0, 0.5], ["O", "4e", 0.25, 0.25, 0], ["O", "4f", 0.25, 0.25, 0.5], ["O", "4k", 0, 0, 0.2495], ["O", "4l", 0, 0.5, 0.2507]], "relaxed_in": "r²SCAN+U (U = 2.5 eV on Fe and 1 eV on V)", "starting_structure": "a calculated one from the Materials Project"}, "ground_state": {"method": "r²SCAN+U", "program": "dft", "energy_above_hull_meV_per_atom": 64, "magnetic_order": "antiferromagnetic"}, "notes_on_the_results": {"notes": ["Holes: 2.70 mₑ along b, 2.71 along a and over 410 along c, with a harmonic mean of 4.04. Their density-of-states mass, with all bands and valleys, is 5.54 mₑ. At the edge's own wavevector, the next band of its spin lies 0.17 eV lower. Among the states within 0.1 eV of the edge, that vertical distance falls to about 0.06 eV.", "The remaining notes are on the crystal's structure and ground state.", "The crystal's structure is within 0.1 Å of space group P4/mmm.", "The crystal's relaxation began in space group P4/mmm with 16 atoms in the primitive cell, and didn't keep that symmetry.", "Another structure of this formula, one from the Materials Project in space group P4/mmm too but with its atoms arranged differently, lies 6 meV per atom below the crystal.", "The lowest calculated mixture of competing phases rests on the fitted energy of Fe, with which that metal's compounds are usually off by 0.1 eV for each of its atoms, and seldom by over 0.3. Alloys and other metal-rich compounds of Fe are left out in r²SCAN+U, and one of them might lower the mixture."], "on_the_method": {"known_error": "We have no test on magnets or on bands as narrow as its electrons' and holes', whose masses depend strongly on the functional and the U, and whose real carriers often hop as small polarons."}}, "run_times": {"this_property": ["r²SCAN+U single point with band energies, 7 runs (32 atoms, 144 k-points, spin-polarised): from 19 s (bands at 1 k-point) to 85 s (bands at 233 k-points) on 16 vCPUs (AMD EPYC), summing to 6.2 min.", "BoltzTraP2, band interpolation and Boltzmann transport (32 atoms, 12 bands, 537 irreducible k-points): 19 s on 4 vCPUs (AMD EPYC).", "Together these used 1.7 vCPU-hours."]}}